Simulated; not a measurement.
{"formula": "KTlTeCl6", "space_group": "P-31c", "property": "electric field gradients and quadrupole couplings", "method": {"name": "r²SCAN+rVV10", "program": "dft", "known_error": "In our tests on 74 crystals, 83 quadrupole couplings of various elements lay typically 10% from the measured ones, and within 25% four times in five, though small ones can be far off."}, "notes": ["The gradients are for atoms at rest. Vzz is the tensor's principal value of largest size. A coupling is the size of eQVzz/h, for the isotope's tabulated quadrupole moment Q (Stone, IAEA, INDC(NDS)-0833, 2021).", "Spin–orbit coupling is left out, which can move the gradients at and beside Tl and Te. In our tests it moved some heavy elements' by next to nothing, and Bi's in Bi₂Se₃ by over half.", "We haven't compared a gradient at Tl with measurement, so the known error doesn't cover it.", "The remaining notes are on the crystal's structure and ground state.", "Without spin–orbit coupling, the gap in r²SCAN+rVV10 of a halide of Tl or Pb is typically about 10% too narrow.", "With spin–orbit coupling a gap in r²SCAN+rVV10 is usually too narrow, so it needn't be nearer the real one than the gap without."], "structure": {"cell": {"a": 7.559, "c": 11.858}, "sites": [["K", "2c", "1/3", "2/3", 0.25], ["Tl", "2b", 0, 0, 0], ["Te", "2d", "2/3", "1/3", 0.25], ["Cl", "12i", 0.0555, 0.3908, 0.6263]], "relaxed_in": "r²SCAN+rVV10", "starting_structure": "a calculated one from the Alexandria database"}, "values": {"sites": {"K": {"Vzz_1e21_V_per_m2": 1.14, "asymmetry": 0.0, "isotope": "39K", "quadrupole_coupling_size_MHz": 1.66, "highest_NQR_line_MHz": 0.832}, "Tl": {"Vzz_1e21_V_per_m2": 4.86, "asymmetry": 0.0}, "Te": {"Vzz_1e21_V_per_m2": 0.52, "asymmetry": 0.0}, "Cl": {"Vzz_1e21_V_per_m2": 17.3, "asymmetry": 0.15, "Vzz_axis": "towards a neighbouring Te", "isotope": "35Cl", "quadrupole_coupling_size_MHz": 34.1, "highest_NQR_line_MHz": 17.1}}}, "ground_state": {"method": "r²SCAN+rVV10", "program": "dft", "energy_above_hull_meV_per_atom": 60, "magnetic_order": "none"}, "notes_on_the_results": {"notes": ["By Löwdin's projections, Cl's p orbital along the axis of Vzz holds 1.60 electrons, and the two across it 1.93 each on average. These counts move charge from anions to cations, so they compare only between sites with like neighbours, and to about 0.03 electron. In our tests such counts followed large changes of a gradient, but not always those of about 10%."]}, "run_times": {"this_property": ["r²SCAN+rVV10 single point with electric field gradients (18 atoms, 81 k-points): 19 s on 16 vCPUs (Intel Xeon).", "r²SCAN+rVV10 single point (18 atoms, 81 k-points): 13 s on 16 vCPUs (Intel Xeon).", "Together these used 8.5 vCPU-minutes."]}}